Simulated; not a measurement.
{"formula": "Ba3PuZr2O9", "space_group": "P-3m1", "property": "Bader charges", "method": {"name": "r²SCAN+U (U = 1 eV on Pu), with Bader's analysis of the density", "program": "our DFT code", "known_error": "In our tests on over 100 crystals, our DFT code's and VASP's mean charges of an element differed by 0.01 e in the median, and by about 0.3 e at most, in perchlorates, where our DFT code's match a calculation with all the electrons."}, "notes": ["A Bader charge is not an oxidation state: in a salt it's usually smaller, and in an alloy it also counts how the atoms share the space.", "Our own script averages the atoms' charges, and gives any maximum of the density on a bond between two like atoms of a non-metal or metalloid to those atoms.", "The values leave out spin–orbit coupling.", "The remaining notes are on the crystal's structure and ground state.", "r²SCAN+U can choose the wrong magnetic order, or give one to a crystal that really has none."], "caution": "The crystal's structure or ground state is in some doubt; see the notes after the results.", "values": {"mean_charges_e": {"Ba": 1.58, "Pu": 2.4, "Zr": 2.64, "O": -1.38}, "mean_basin_volumes_Å3": {"Ba": 23.5, "Pu": 15.3, "Zr": 9.9, "O": 14.3}}, "structure": {"cell": {"a": 6.032, "c": 7.441}, "sites": [["Ba", "1a", 0, 0, 0], ["Ba", "2d", "1/3", "2/3", 0.3252], ["Pu", "1b", 0, 0, 0.5], ["Zr", "2d", "1/3", "2/3", 0.8385], ["O", "3e", 0.5, 0, 0], ["O", "6i", 0.1704, 0.8296, 0.6762]], "relaxed_in": "r²SCAN+U (U = 1 eV on Pu)", "starting_structure": "a calculated one from the Alexandria database"}, "ground_state": {"method": "r²SCAN+U", "program": "our DFT code", "energy_above_hull_meV_per_atom": 18, "magnetic_order": "antiferromagnetic", "kind_of_order_is_decided_in_this_method": false}, "notes_on_the_results": {"notes": ["The remaining notes are on the crystal's structure and ground state.", "The ground state's moments on plutonium are the spins alone, without the orbital moments that spin–orbit coupling brings. The real moments on plutonium, and their order, may be quite different, or they may vanish.", "The magnetic order is undecided, since the lowest states are too close to rank with confidence.", "The gap depends on the order: in r²SCAN+U and on the same k-points, another state, with a net moment of 4.0 μB per formula unit, has a gap that is 0.08 eV narrower."]}, "run_times": {"this_property": ["Our DFT code, r²SCAN+U single point with Bader charges (30 atoms, 72 k-points, spin-polarised): 1.7 min on 16 vCPUs (Intel Xeon)."]}}